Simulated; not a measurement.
{"formula": "FeCr3(PO4)6", "space_group": "P1", "property": "magnetic ground state among collinear orders", "method": {"name": "r²SCAN+U (U = 2.5 eV on Fe and 1 eV on Cr)", "program": "dft", "known_error": "On oxides and halides with a U in our tests, it told rightly whether a magnet has a net moment or is an antiferromagnet in 158 of 184, missed measured ordered moments by 0.3 μB on average, and gave an order to 10 of 11 that really have none. Its competing phases and elements may have used one too. Put on one zero, their energies agreed within 0.13 meV per atom in nine of ten, but about one magnetic run in fifty ended in another state."}, "notes": ["The moments are spins alone, and a site's is that within a sphere whose radius is about 0.4 of its atom's shortest bond.", "A label such as Cr3 counts that element's sites, in the structure's order.", "The polarisation is averaged over about 0.1 eV.", "With a U, an order of the d orbitals can distort a crystal far more than it really does."], "caution": "Some of these results are doubtful; see the notes after them.", "values": {"magnetic_order": "ferromagnetic", "kind_of_order_is_decided_in_this_method": true, "net_moment_μB_per_formula_unit": 8.0, "magnetisation_T": 0.22, "site_moments_μB": {"Fe": 3.96, "Cr3": 1.3, "Cr2": 1.38, "Cr1": 1.7, "O13": -0.08, "O16": -0.09, "O8": -0.07, "O18": -0.04, "O24": -0.12, "O15": -0.07, "O5": -0.09, "O2": -0.07, "O11": -0.04, "O6": -0.06, "O1": -0.04, "O22": -0.05, "O17": -0.1, "O19": -0.12, "O14": -0.09, "O9": -0.16, "O12": -0.06, "O3": -0.04, "O10": -0.06}, "spin_polarisation_at_fermi_level_percent": 100, "whole_band_gap_of_the_insulating_spin_eV": 2.43, "list_of_orders": [{"order": "parallel spins", "energy_meV_per_magnetic_atom": 0}, {"order": "spins opposed in all of the Cr3–Fe pairs at 4.71 Å, none of the Cr1–Fe pairs at 4.84 Å, none at 4.87 Å and all of the Cr3–Fe pairs at 5.34 Å", "energy_meV_per_magnetic_atom": 35}, {"order": "spins opposed in none of the Cr3–Fe pairs at 4.71 Å, all of the Cr1–Fe pairs at 4.84 Å, all at 4.87 Å and none of the Cr3–Fe pairs at 5.34 Å", "energy_meV_per_magnetic_atom": 38}]}, "structure": {"cell": {"a": 8.216, "b": 8.237, "c": 8.579, "alpha": 61.45, "beta": 61.65, "gamma": 60.1}, "sites": [["Fe", "1a", 0, 0, 0], ["Cr", "1a", 0.2842, 0.2867, 0.1416], ["Cr", "1a", 0.5063, 0.5013, 0.4925], ["Cr", "1a", 0.7776, 0.7836, 0.6574], ["P", "1a", 0.1123, 0.6648, 0.8248], ["P", "1a", 0.1742, 0.6121, 0.3243], ["P", "1a", 0.3978, 0.1098, 0.8247], ["P", "1a", 0.6116, 0.8908, 0.3224], ["P", "1a", 0.667, 0.398, 0.8265], ["P", "1a", 0.8909, 0.1767, 0.3216], ["O", "1a", 0.0139, 0.6375, 0.5069], ["O", "1a", 0.0981, 0.16, 0.2911], ["O", "1a", 0.1172, 0.4736, 0.9871], ["O", "1a", 0.1315, 0.8225, 0.8502], ["O", "1a", 0.164, 0.456, 0.2831], ["O", "1a", 0.1701, 0.8031, 0.1629], ["O", "1a", 0.1952, 0.1333, 0.8456], ["O", "1a", 0.2662, 0.6273, 0.642], ["O", "1a", 0.38, 0.5314, 0.3463], ["O", "1a", 0.4107, 0.1269, 0.989], ["O", "1a", 0.4596, 0.0983, 0.2891], ["O", "1a", 0.4665, 0.4177, 0.9806], ["O", "1a", 0.4701, 0.2608, 0.6415], ["O", "1a", 0.53, 0.7454, 0.3455], ["O", "1a", 0.5456, 0.9027, 0.813], ["O", "1a", 0.6343, 0.4669, 0.6386], ["O", "1a", 0.6434, 0.8355, 0.5089], ["O", "1a", 0.7385, 0.5456, 0.8112], ["O", "1a", 0.7443, 0.3818, 0.3438], ["O", "1a", 0.8083, 0.8611, 0.1696], ["O", "1a", 0.8171, 0.1912, 0.8548], ["O", "1a", 0.8344, 0.0187, 0.5038], ["O", "1a", 0.8707, 0.1695, 0.1591], ["O", "1a", 0.9089, 0.7426, 0.7975]], "relaxed_in": "r²SCAN+U (U = 2.5 eV on Fe and 1 eV on Cr)", "starting_structure": "a calculated one from the Alexandria database"}, "ground_state": {"method": "r²SCAN+U", "program": "dft", "energy_above_hull_meV_per_atom": 94}, "notes_on_the_results": {"notes": ["By their coarse meshes of k-points, the list's energies can be several meV off.", "The crystal's relaxation began in space group R3 with 34 atoms in the primitive cell, and didn't keep that symmetry.", "This is the lowest state found from 52 collinear starts. The list's distances and energies, per Fe or Cr atom, are from rougher runs with fewer k-points, on one structure close to the final one. With the two compared states relaxed and with the full k-points, the best other state (spins opposed in all of the Cr3–Fe pairs at 4.71 Å, all of Cr1–Fe at 4.84 Å, all at 4.87 Å and all of Cr3–Fe at 5.34 Å) lies 33 meV per Fe or Cr atom higher. The list leaves out further states, from +44 up.", "The best other state has relaxed into a structure that differs from the ground state's by a strain of up to 0.6% and shifts of up to 0.11 Å. A start with parallel spins that is relaxed from there reaches no clearly lower form.", "The starting structure's symmetry leaves electrons in a partly filled degenerate level, so strains that split it were tried too, and led to this state.", "The electrons with a U may settle in several states, and this is the lowest that a search found in this cell. The orbitals with a U have less symmetry than the starting structure, and the atoms were free to follow.", "It is a half-metal, with its gap in the minority spin.", "The crystal comes out as a metal with its U, which suits insulators: a U favours moments, and an order of charges or orbitals that would open a gap can be missed."]}}